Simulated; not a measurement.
{"formula": "Sr2CuNpO6", "space_group": "C2/m", "property": "magnetic ground state among collinear orders", "method": {"name": "r²SCAN", "program": "dft", "known_error": "On compounds of Ce, Yb and the actinides in our tests, it told rightly whether a magnet has a net moment or is an antiferromagnet in 29 of 41, and gave moments to 30 of 43 that have no magnetic order."}, "notes": ["The moments are spins alone, and a site's is that within a sphere whose radius is about 0.4 of its atom's shortest bond.", "A label such as O1 counts that element's sites, in the structure's order.", "The values with spin–orbit coupling rest on a further run, with no atom moved and the spins started along c. All the others leave it out. A small change in an actinide's spin doesn't show that the coupling matters little.", "A partly filled 5f shell has several states in r²SCAN, and a calculation can end in one that is up to 0.1 eV per atom above the lowest, with another gap and another ranking of the magnetic orders.", "The moments on neptunium are the spins alone, without the orbital moment, which opposes the spin and is usually as large or larger. The real moments on neptunium, and their order, may be quite different, or they may vanish.", "r²SCAN puts the filled 5f levels of neptunium too high and the empty ones too low, so the real gap may be much wider than r²SCAN's, as it was by 1.5 to 2 eV in our tests of three dioxides."], "caution": "Some of these results are doubtful; see the notes after them.", "structure": {"cell": {"a": 10.228, "b": 5.59, "c": 5.674, "beta": 121.77}, "sites": [["Sr", "4i", 0.2553, 0, 0.7776], ["Cu", "2a", 0, 0, 0], ["Np", "2d", 0, 0.5, 0.5], ["O", "4i", 0.2772, 0, 0.3618], ["O", "8j", 0.0455, 0.2423, 0.804]], "relaxed_in": "r²SCAN", "starting_structure": "a calculated one from the Alexandria database"}, "values": {"magnetic_order": "antiferromagnetic", "kind_of_order_is_decided_in_this_method": true, "net_moment_μB_per_formula_unit": 0.0, "site_moments_μB": {"Cu": [0.62, -0.62], "Np": [1.07, -1.07], "O1": [0.04, -0.04]}, "with_spin_orbit": {"sizes_of_spin_moments_μB": {"Cu": 0.62, "Np": 1.0}}, "without_it_on_the_same_k_points": {"sizes_of_spin_moments_μB": {"Cu": 0.62, "Np": 1.07}}, "list_of_orders": [{"order": "the ground state's order (spins opposed in none of the Cu–Np pairs at 3.98 Å, all at 4.35 Å and none of the Cu–Cu pairs at 5.59 Å)", "energy_meV_per_magnetic_atom": -2.8}, {"order": "parallel spins", "energy_meV_per_magnetic_atom": 0}, {"order": "spins opposed in half of the Cu–Np pairs at 3.98 Å, all at 4.35 Å and all of the Cu–Cu pairs at 5.59 Å", "energy_meV_per_magnetic_atom": 21}, {"order": "Cu opposed to Np (spins opposed in all of the Cu–Np pairs at 3.98 Å, all at 4.35 Å and none of the Cu–Cu pairs at 5.59 Å)", "energy_meV_per_magnetic_atom": 52}]}, "ground_state": {"method": "r²SCAN", "program": "dft", "energy_above_hull_meV_per_atom": 31}, "notes_on_the_results": {"notes": ["By their coarse meshes of k-points, the list's energies can be several meV off.", "Spins are parallel out to 3.98 Å, and opposed in all of the Cu–Np pairs at 4.35 Å and in none of the Cu–Cu pairs at 5.59 Å. The spins form alternating (100) layers, 4.3 Å apart. The pairs that O bridges at over 140° are Cu–O–Np at 3.98 Å (157°), all parallel; and Cu–O–Np at 4.35 Å (155°), all opposed.", "This is the lowest state found from ten collinear starts. The list's distances and energies, per Cu or Np atom, are from rougher runs with fewer k-points, on the structure relaxed from parallel spins. With the full k-points, and relaxed only where that promised a gain, this state lies 2.8 meV per Cu or Np atom below parallel spins. Relaxing this order promised next to no gain, so its structure is the one to which the parallel start relaxed. The list leaves out further states, from +23 up."]}}